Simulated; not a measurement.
{"material": "Pb(111) on Pt₂Si(100) (ThH₂ structure)", "family": "metal films on silicides and a germanide", "design": {"metal": "Pb(111)", "substrate": "Pt2Si(100)"}, "interface": "Pb(111) on Pt₂Si(100) (ThH₂ structure)", "metal_structure": "fcc", "model": "A clean film on a clean face, at 0 K. It is strained to a common cell with at least six of its atoms to a layer, and never to a smaller one or a multiple of that, even where the two lattices match, so it usually meets the face at many different sites. The work of adhesion is the work to part them, or twice the metal's surface energy if that is less. The contact angle follows from it by the Young–Dupré equation.", "method": "r²SCAN+rVV10 with PAW at 450 eV, in the DFT code. The learned potential PET-MAD searched for the face's reconstruction and the film's placing, and DFT relaxed the lowest that it found, with the ceramic's lower half held and the film's outer layers rigid. There is no dipole correction. Each material's crystal and surface energy, and an insulator's band edges, were calculated once beforehand, and aren't among this design's timed runs.", "check_against_measurements": {"summary": "No measurement of wetting was found for these crystals, so the values are unchecked. On insulating oxides and halides, the same method's changes were 0.73 J/m² off, against 0.84 for predicting none.", "properties": {}}, "known_limit": "The work to part is the strained film's, while the metal's surface energy is the unstrained one. The contact angle, the cap on the work of adhesion and any interface energy therefore mix the two, and may be biased where the strain changes the film's area by over 5%, as it does in this cell. The size of that bias wasn't calculated.", "work_of_adhesion_J_per_m2": 0.93, "work_to_part_J_per_m2": 1.77, "work_to_part_before_sides_relax_J_per_m2": 2.11, "work_to_part_by_PET_MAD_J_per_m2": 1.47, "given_back_as_sides_relax_J_per_m2": {"film": 0.22, "ceramic": 0.12}, "contact_angle_degrees": 0, "metal_surface_energy_J_per_m2": 0.47, "ceramic_surface_energy_mean_of_both_faces_J_per_m2": 2.01, "first_layer_above_highest_ceramic_atom_angstrom": 2.42, "first_layer_to_nearest_ceramic_atom": {"Pb–Pt": {"least_angstrom": 2.84, "mean_angstrom": 3.1, "film_atoms": 12, "film_atoms_near_the_least": 10, "near_means_within_angstrom": 0.35}, "Pb–Si": {"least_angstrom": 2.98, "mean_angstrom": 3.53, "film_atoms": 12, "film_atoms_near_the_least": 4, "near_means_within_angstrom": 0.35}}, "in_the_top_angstrom_of_a_cell_of_the_bare_face": "1 Si and 2 Pt", "area_angstrom2": 116.7, "film_principal_strains": [-0.0222, -0.064], "angle_as_laid_between_film_shortest_in_plane_bond_and_face_shortest_repeat_degrees": 0.0, "k_mesh": [4, 2, 1], "crystals": ["Pt₂Si is indexed in I4/mmm, with a = 3.935 Å, c = 5.933 Å, as DFT relaxed it. It started from the Crystallography Open Database's entry 1539010, which PET-MAD relaxed first."], "structure_relaxed_by_PET_MAD": {"cell_angstrom": [[0.0, 5.933, 0.0], [-19.673, 0.0, 0.0], [0.0, 0.0, 30.783]], "elements": ["Pt", "Pt", "Pt", "Pt", "Pt", "Pt", "Pt", "Pt", "Pt", "Pt", "Si", "Si", "Si", "Si", "Si", "Pt", "Pt", "Pt", "Pt", "Pt", "Pt", "Pt", "Pt", "Pt", "Pt", "Si", "Si", "Si", "Si", "Si", "Pt", "Pt", "Pt", "Pt", "Pt", "Pt", "Pt", "Pt", "Pt", "Pt", "Si", "Si", "Si", "Si", "Si", "Pt", "Pt", "Pt", "Pt", "Pt", "Pt", "Pt", "Pt", "Pt", "Pt", "Si", "Si", "Si", "Si", "Si", "Pt", "Pt", "Pt", "Pt", "Pt", "Pt", "Pt", "Pt", "Pt", "Pt", "Si", "Si", "Si", "Si", "Si", "Pb", "Pb", "Pb", "Pb", "Pb", "Pb", "Pb", "Pb", "Pb", "Pb", "Pb", "Pb", "Pb", "Pb", "Pb", "Pb", "Pb", "Pb", "Pb", "Pb", "Pb", "Pb", "Pb", "Pb", "Pb", "Pb", "Pb", "Pb", "Pb", "Pb", "Pb", "Pb", "Pb", "Pb", "Pb", "Pb", "Pb", "Pb", "Pb", "Pb", "Pb", "Pb", "Pb", "Pb", "Pb", "Pb", "Pb", "Pb"], "positions_angstrom": [[-13.774, 4.548, 5.615], [-9.839, 4.548, 5.615], [-5.905, 4.548, 5.615], [-1.97, 4.548, 5.615], [-17.708, 4.548, 5.615], [-13.774, 1.379, 5.616], [-9.839, 1.379, 5.616], [-5.905, 1.379, 5.616], [-1.97, 1.379, 5.616], [-17.709, 1.379, 5.616], [-15.742, 5.931, 5.5], [-11.807, 5.931, 5.5], [-7.872, 5.931, 5.5], [-3.938, 5.931, 5.5], [-0.003, 5.931, 5.5], [-15.74, 1.495, 7.544], [-11.805, 1.495, 7.544], [-7.871, 1.495, 7.544], [-3.936, 1.495, 7.544], [-0.002, 1.495, 7.544], [-15.74, 4.436, 7.544], [-11.805, 4.436, 7.544], [-7.871, 4.436, 7.544], [-3.936, 4.436, 7.544], [-0.002, 4.436, 7.544], [-13.773, 2.966, 7.466], [-9.838, 2.966, 7.466], [-5.904, 2.966, 7.466], [-1.969, 2.966, 7.466], [-17.707, 2.966, 7.466], [-13.771, 4.45, 9.503], [-9.836, 4.45, 9.503], [-5.902, 4.45, 9.503], [-1.967, 4.45, 9.503], [-17.706, 4.45, 9.503], [-13.771, 1.483, 9.503], [-9.836, 1.483, 9.503], [-5.902, 1.483, 9.503], [-1.967, 1.483, 9.503], [-17.706, 1.483, 9.503], [-15.738, 0.0, 9.503], [-11.804, 0.0, 9.503], [-7.869, 0.0, 9.503], [-3.935, 0.0, 9.503], [0.0, 0.0, 9.503], [-15.74, 1.503, 11.475], [-11.806, 1.5, 11.454], [-7.863, 1.5, 11.459], [-3.939, 1.504, 11.481], [0.004, 1.489, 11.503], [-15.741, 4.427, 11.472], [-11.806, 4.429, 11.451], [-7.865, 4.429, 11.456], [-3.941, 4.425, 11.476], [0.002, 4.438, 11.497], [-13.772, 2.964, 11.557], [-9.836, 2.964, 11.536], [-5.903, 2.964, 11.579], [-1.962, 2.962, 11.618], [-17.71, 2.963, 11.617], [-13.754, 4.482, 13.515], [-9.839, 4.493, 13.488], [-5.926, 4.478, 13.548], [-1.977, 4.512, 13.535], [-17.695, 4.504, 13.554], [-13.751, 1.45, 13.537], [-9.838, 1.44, 13.5], [-5.926, 1.457, 13.57], [-1.974, 1.426, 13.565], [-17.698, 1.437, 13.586], [-15.72, 5.936, 13.369], [-11.802, 5.932, 13.354], [-7.869, 5.933, 13.358], [-3.967, 5.934, 13.371], [0.003, 5.934, 13.457], [-1.685, 8.958, 15.981], [-0.091, 6.046, 16.712], [-4.877, 8.915, 15.808], [-3.208, 5.973, 16.246], [-8.135, 8.892, 15.305], [-6.543, 5.921, 16.296], [-11.671, 8.889, 15.253], [-9.907, 5.902, 16.245], [-15.041, 8.912, 15.61], [-13.293, 5.907, 16.274], [-18.206, 8.959, 15.983], [-16.631, 5.973, 16.277], [-1.761, 5.4, 19.502], [-0.071, 8.362, 19.369], [-5.053, 5.47, 19.488], [-3.38, 8.405, 19.228], [-8.308, 5.518, 19.519], [-6.643, 8.494, 18.792], [-11.538, 5.542, 19.509], [-9.92, 8.531, 18.669], [-14.772, 5.464, 19.497], [-13.191, 8.514, 18.648], [-18.063, 5.396, 19.511], [-16.44, 8.404, 19.142], [-1.725, 7.253, 22.422], [-0.085, 4.286, 22.422], [-5.004, 7.253, 22.422], [-3.364, 4.286, 22.422], [-8.282, 7.253, 22.422], [-6.643, 4.286, 22.422], [-11.561, 7.253, 22.422], [-9.922, 4.286, 22.422], [-14.84, 7.253, 22.422], [-13.201, 4.286, 22.422], [-18.119, 7.253, 22.422], [-16.48, 4.286, 22.422], [-1.725, 9.23, 25.283], [-0.086, 6.264, 25.283], [-5.004, 9.23, 25.283], [-3.364, 6.264, 25.283], [-8.282, 9.23, 25.283], [-6.643, 6.264, 25.283], [-11.561, 9.23, 25.283], [-9.922, 6.264, 25.283], [-14.84, 9.23, 25.283], [-13.201, 6.264, 25.283], [-18.119, 9.23, 25.283], [-16.48, 6.264, 25.283]]}, "structure_relaxed_by_DFT": {"cell_angstrom": [[0.0, 5.933, 0.0], [-19.673, 0.0, 0.0], [0.0, 0.0, 30.783]], "elements": ["Pt", "Pt", "Pt", "Pt", "Pt", "Pt", "Pt", "Pt", "Pt", "Pt", "Si", "Si", "Si", "Si", "Si", "Pt", "Pt", "Pt", "Pt", "Pt", "Pt", "Pt", "Pt", "Pt", "Pt", "Si", "Si", "Si", "Si", "Si", "Pt", "Pt", "Pt", "Pt", "Pt", "Pt", "Pt", "Pt", "Pt", "Pt", "Si", "Si", "Si", "Si", "Si", "Pt", "Pt", "Pt", "Pt", "Pt", "Pt", "Pt", "Pt", "Pt", "Pt", "Si", "Si", "Si", "Si", "Si", "Pt", "Pt", "Pt", "Pt", "Pt", "Pt", "Pt", "Pt", "Pt", "Pt", "Si", "Si", "Si", "Si", "Si", "Pb", "Pb", "Pb", "Pb", "Pb", "Pb", "Pb", "Pb", "Pb", "Pb", "Pb", "Pb", "Pb", "Pb", "Pb", "Pb", "Pb", "Pb", "Pb", "Pb", "Pb", "Pb", "Pb", "Pb", "Pb", "Pb", "Pb", "Pb", "Pb", "Pb", "Pb", "Pb", "Pb", "Pb", "Pb", "Pb", "Pb", "Pb", "Pb", "Pb", "Pb", "Pb", "Pb", "Pb", "Pb", "Pb", "Pb", "Pb"], "positions_angstrom": [[-13.774, 4.548, 5.615], [-9.839, 4.548, 5.615], [-5.905, 4.548, 5.615], [-1.97, 4.548, 5.615], [-17.708, 4.548, 5.615], [-13.774, 1.379, 5.616], [-9.839, 1.379, 5.616], [-5.905, 1.379, 5.616], [-1.97, 1.379, 5.616], [-17.709, 1.379, 5.616], [-15.742, 5.931, 5.5], [-11.807, 5.931, 5.5], [-7.872, 5.931, 5.5], [-3.938, 5.931, 5.5], [-0.003, 5.931, 5.5], [-15.74, 1.495, 7.544], [-11.805, 1.495, 7.544], [-7.871, 1.495, 7.544], [-3.936, 1.495, 7.544], [-0.002, 1.495, 7.544], [-15.74, 4.436, 7.544], [-11.805, 4.436, 7.544], [-7.871, 4.436, 7.544], [-3.936, 4.436, 7.544], [-0.002, 4.436, 7.544], [-13.773, 2.966, 7.466], [-9.838, 2.966, 7.466], [-5.904, 2.966, 7.466], [-1.969, 2.966, 7.466], [-17.707, 2.966, 7.466], [-13.771, 4.45, 9.503], [-9.836, 4.45, 9.503], [-5.902, 4.45, 9.503], [-1.967, 4.45, 9.503], [-17.706, 4.45, 9.503], [-13.771, 1.483, 9.503], [-9.836, 1.483, 9.503], [-5.902, 1.483, 9.503], [-1.967, 1.483, 9.503], [-17.706, 1.483, 9.503], [-15.738, 0.0, 9.503], [-11.804, 0.0, 9.503], [-7.869, 0.0, 9.503], [-3.935, 0.0, 9.503], [0.0, 0.0, 9.503], [-15.742, 1.507, 11.462], [-11.802, 1.498, 11.447], [-7.868, 1.498, 11.451], [-3.935, 1.506, 11.468], [0.002, 1.49, 11.498], [-15.739, 4.419, 11.458], [-11.802, 4.422, 11.444], [-7.869, 4.423, 11.447], [-3.937, 4.419, 11.464], [0.001, 4.439, 11.49], [-13.771, 2.959, 11.536], [-9.835, 2.959, 11.523], [-5.902, 2.959, 11.55], [-1.959, 2.962, 11.605], [-17.715, 2.961, 11.597], [-13.746, 4.483, 13.479], [-9.839, 4.484, 13.467], [-5.93, 4.479, 13.499], [-1.977, 4.52, 13.516], [-17.69, 4.513, 13.517], [-13.743, 1.439, 13.493], [-9.839, 1.43, 13.476], [-5.93, 1.446, 13.519], [-1.976, 1.425, 13.547], [-17.69, 1.431, 13.554], [-15.711, 5.933, 13.341], [-11.794, 5.925, 13.346], [-7.877, 5.926, 13.349], [-3.966, 5.931, 13.348], [0.002, 5.936, 13.452], [-1.641, 8.953, 15.958], [-0.066, 6.062, 16.952], [-4.813, 8.899, 15.668], [-3.119, 5.96, 16.207], [-8.099, 8.873, 15.256], [-6.482, 5.88, 16.279], [-11.668, 8.871, 15.235], [-9.889, 5.884, 16.228], [-15.051, 8.887, 15.513], [-13.312, 5.873, 16.259], [-18.23, 8.946, 15.914], [-16.68, 5.93, 16.212], [-1.794, 5.351, 19.567], [-0.079, 8.333, 19.436], [-5.068, 5.463, 19.495], [-3.373, 8.387, 18.973], [-8.315, 5.573, 19.49], [-6.625, 8.544, 18.525], [-11.542, 5.594, 19.483], [-9.925, 8.573, 18.614], [-14.776, 5.495, 19.497], [-13.226, 8.569, 18.491], [-18.036, 5.368, 19.594], [-16.503, 8.429, 18.731], [-1.724, 7.266, 22.373], [-0.085, 4.299, 22.373], [-5.003, 7.266, 22.373], [-3.364, 4.299, 22.373], [-8.282, 7.266, 22.373], [-6.643, 4.299, 22.373], [-11.561, 7.266, 22.373], [-9.922, 4.299, 22.373], [-14.84, 7.266, 22.373], [-13.2, 4.299, 22.373], [-18.118, 7.266, 22.373], [-16.479, 4.299, 22.373], [-1.724, 9.243, 25.234], [-0.085, 6.277, 25.234], [-5.003, 9.243, 25.234], [-3.364, 6.277, 25.234], [-8.282, 9.243, 25.234], [-6.643, 6.277, 25.234], [-11.561, 9.243, 25.234], [-9.922, 6.277, 25.234], [-14.84, 9.243, 25.234], [-13.2, 6.277, 25.234], [-18.119, 9.243, 25.234], [-16.479, 6.277, 25.234]]}, "work_of_adhesion_is_capped": "The calculated work to part is larger than the metal's own work of cohesion, so the work of adhesion is the latter. The work to part is the interface's, and a margin of under about 0.1 J/m² doesn't settle which would break first.", "notes_on_the_results": {"warnings": ["In every placing that PET-MAD tried, some atom left its layer, so this interface is not abrupt."]}, "run_times": ["search of a film's placings with PET-MAD (123 atoms): 125 s on 16 vCPUs (AMD EPYC).", "r²SCAN+rVV10 relaxation of a slab, 5 runs (48 to 123 atoms): 60 to 650 s each on 16 vCPUs (AMD EPYC, Intel Xeon)."]}